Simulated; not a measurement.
{"formula": "RbNa2LiH4", "space_group": "Cmcm", "property": "electric field gradients and quadrupole couplings", "method": {"name": "r²SCAN", "program": "dft", "known_error": "In our tests on 74 crystals, 83 quadrupole couplings of various elements lay typically 10% from the measured ones, and within 25% four times in five, though small ones can be far off."}, "notes": ["The gradients are for atoms at rest. Vzz is the tensor's principal value of largest size. A coupling is the size of eQVzz/h, for the isotope's tabulated quadrupole moment Q (Stone, IAEA, INDC(NDS)-0833, 2021). A site's number counts its element's sites in the structure's order.", "Our tests had no ²H.", "The remaining notes are on the crystal's structure and ground state.", "The gap in r²SCAN is typically 20 to 30% too narrow, by our tests."], "values": {"sites": {"Rb": {"Vzz_1e21_V_per_m2": 4.36, "asymmetry": 0.27, "isotope": "87Rb", "quadrupole_coupling_size_MHz": 14.1, "highest_NQR_line_MHz": 7.11}, "Na": {"Vzz_1e21_V_per_m2": 0.045, "asymmetry": 0.51, "Vzz_axis": "at 69° to the line to its nearest atom, an H", "isotope": "23Na", "quadrupole_coupling_size_MHz": 0.114, "highest_NQR_line_MHz": 0.06}, "Li": {"Vzz_1e21_V_per_m2": 0.115, "asymmetry": 0.71, "isotope": "7Li", "quadrupole_coupling_size_MHz": 0.111, "highest_NQR_line_MHz": 0.06}, "H1": {"Vzz_1e21_V_per_m2": -0.088, "asymmetry": 0.1, "isotope": "2H", "quadrupole_coupling_size_MHz": 0.0061, "highest_NQR_line_MHz": 0.0047}, "H2": {"Vzz_1e21_V_per_m2": 0.158, "asymmetry": 0.01, "isotope": "2H", "quadrupole_coupling_size_MHz": 0.011, "highest_NQR_line_MHz": 0.008}, "H3": {"Vzz_1e21_V_per_m2": 0.21, "asymmetry": 0.16, "isotope": "2H", "quadrupole_coupling_size_MHz": 0.015, "highest_NQR_line_MHz": 0.012}}}, "structure": {"cell": {"a": 3.516, "b": 12.096, "c": 11.718}, "sites": [["Rb", "4c", 0, 0.0987, 0.25], ["Na", "8f", 0, 0.3642, 0.0441], ["Li", "4c", 0, 0.8281, 0.25], ["H", "4a", 0, 0, 0], ["H", "4c", 0, 0.4014, 0.25], ["H", "8f", 0, 0.2559, 0.6188]], "relaxed_in": "r²SCAN", "starting_structure": "a calculated one from the Alexandria database"}, "ground_state": {"method": "r²SCAN", "program": "dft", "energy_above_hull_meV_per_atom": 20, "magnetic_order": "none"}, "run_times": {"this_property": ["r²SCAN single point with electric field gradients (16 atoms, 180 k-points): 17 s on 4 vCPUs (Intel Xeon)."]}}